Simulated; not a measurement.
{"formula": "CeP", "space_group": "Pm-3m", "property": "Bader charges", "method": {"name": "r²SCAN, with Bader's analysis of the density", "program": "our DFT code", "known_error": "In our tests on over 100 crystals, our DFT code's and VASP's mean charges of an element differed by 0.01 e in the median, and by about 0.3 e at most, in perchlorates, where our DFT code's match a calculation with all the electrons."}, "notes": ["A Bader charge is not an oxidation state: in a salt it's usually smaller, and in an alloy it also counts how the atoms share the space.", "Our own script averages the atoms' charges, and gives any maximum of the density on a bond between two like atoms of a non-metal or metalloid to those atoms.", "Electrons between the atoms, as in an electride, count as an atom's unless the density has a maximum there.", "The remaining notes are on the crystal's structure and ground state.", "A real form can lie above another if it is made at high pressure or temperature. DFT can also misrank two forms, as r²SCAN puts rutile above anatase, and hcp Co above bcc.", "r²SCAN leaves the 4f electron of trivalent Ce at the Fermi level, which can make an insulator a metal. A partly filled 4f shell has several states in r²SCAN, and a calculation can end in one that is up to 0.1 eV per atom above the lowest.", "r²SCAN can give a metal moments that are too large, or that the real one lacks, and can choose the wrong order."], "caution": "The crystal's structure or ground state is in some doubt; see the notes after the results.", "values": {"mean_charges_e": {"Ce": 1.5, "P": -1.5}, "mean_basin_volumes_Å3": {"Ce": 20.0, "P": 24.6}}, "structure": {"cell": {"a": 3.547}, "sites": [["Ce", "1a", 0, 0, 0], ["P", "1b", 0.5, 0.5, 0.5]], "relaxed_in": "r²SCAN", "starting_structure": "a calculated one from the Materials Project"}, "ground_state": {"method": "r²SCAN", "program": "our DFT code", "energy_above_hull_meV_per_atom": 408, "magnetic_order": "antiferromagnetic"}, "notes_on_the_results": {"notes": ["The remaining notes are on the crystal's structure and ground state.", "The crystal lies 408 meV per atom above another structure of this formula, a measured one (COD 9008613) in space group Fm-3m.", "In its magnetic order, a distortion strains the crystal by up to 1.9%, which is averaged out in the structure that is given."]}, "run_times": {"this_property": ["Our DFT code, r²SCAN single point with Bader charges (4 atoms, 2,420 k-points, spin-polarised): 31 s on 4 vCPUs (AMD EPYC)."]}}